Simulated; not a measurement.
{"formula": "Li7TaO6", "space_group": "R3", "property": "Seebeck coefficient against doping and temperature", "of": {"carriers": "electrons"}, "method": {"name": "Boltzmann equation at a constant relaxation time, on HSE06's bands with spin–orbit coupling, as our own script fitted them to its levels and r²SCAN's", "program": "The DFT code and BoltzTraP2 26.3.1"}, "notes": ["BoltzTraP2 interpolated the bands from 252 k-points that symmetry leaves distinct, and misses further points near the edges by about 2 meV.", "Each mass is that of one parabolic band with as many electrons and the same conductivity or Seebeck coefficient.", "The values without an axis are for grains of all orientations side by side.", "While one sign of carrier conducts, the coefficient depends on how the relaxation time changes with energy, and not on its length. The second set of values has scattering in proportion to the density of states, which in doped crystals missed measurements by more, nearly always falling short, and sometimes had the wrong sign.", "Doping only moves the Fermi level in the static crystal's bands, which is crude at 10²¹ per cm³. Phonon drag and polarons are left out, and whether the crystal can be so doped or so heated isn't calculated.", "The remaining notes are on the crystal's structure and ground state.", "In a wide-gap oxide of Ti, V, Nb, Ta, Mo or W, the gap in r²SCAN is typically 0 to 15% below the measured edge of absorption, by our tests."], "caution": "Some of these results are doubtful; see the notes after them.", "values": {"net_doping_per_cm3": [1e+18, 1e+19, 1e+20, 1e+21], "seebeck_coefficient_microvolt_per_K": {"300 K": [-800, -602, -403, -204], "600 K": [-836, -637, -438, -238], "900 K": [-853, -654, -456, -255]}, "seebeck_coefficient_with_scattering_by_density_of_states_microvolt_per_K": {"300 K": [-804, -606, -409, -221], "600 K": [-861, -662, -464, -265], "900 K": [-870, -672, -473, -272]}, "seebeck_coefficient_by_axis_microvolt_per_K": {"a": {"300 K": [-803, -605, -406, -207], "600 K": [-838, -639, -440, -239], "900 K": [-853, -654, -456, -255]}, "c": {"300 K": [-763, -565, -366, -165], "600 K": [-803, -604, -406, -205], "900 K": [-846, -648, -449, -253]}}, "conductivity_over_relaxation_time_1e18_per_ohm_m_s": {"300 K": [0.0062, 0.062, 0.62, 5.9], "600 K": [0.0051, 0.051, 0.5, 4.9], "900 K": [0.0043, 0.043, 0.43, 4.2]}, "conductivity_over_relaxation_time_by_axis_1e18_per_ohm_m_s": {"a": {"300 K": [0.0086, 0.086, 0.86, 8.3], "600 K": [0.0072, 0.072, 0.71, 6.9], "900 K": [0.0061, 0.061, 0.61, 5.9]}, "c": {"300 K": [0.0014, 0.014, 0.14, 1.2], "600 K": [0.00084, 0.0084, 0.083, 0.76], "900 K": [0.00065, 0.0065, 0.064, 0.61]}}, "fermi_level_above_the_conduction_band_bottom_eV": {"300 K": [-0.19, -0.13, -0.07, 0.0], "600 K": [-0.42, -0.3, -0.18, -0.05], "900 K": [-0.65, -0.48, -0.3, -0.11]}, "conductivity_mass_in_electron_masses": {"300 K": [4.5, 4.5, 4.6, 4.8], "600 K": [5.6, 5.6, 5.6, 5.8], "900 K": [6.5, 6.5, 6.6, 6.8]}, "seebeck_mass_in_electron_masses": {"300 K": [11, 11, 11, 10], "600 K": [7.1, 7.1, 7.0, 6.6], "900 K": [5.4, 5.4, 5.3, 5.1]}, "highest_power_factor_over_relaxation_time_1e10_W_per_m_K2_s": {"300 K": 25, "600 K": 28, "900 K": 27}, "doping_at_that_power_factor_per_cm3": {"300 K": 1e+21, "600 K": 1e+21, "900 K": 1e+21}, "seebeck_coefficient_at_that_power_factor_microvolt_per_K": {"300 K": -204, "600 K": -238, "900 K": -255}, "gap_of_these_bands_eV": 6.08}, "structure": {"cell": {"a": 5.516, "c": 14.574}, "sites": [["Li", "3a", 0, 0, 0], ["Li", "9b", 0.0059, 0.3893, 0.4619], ["Li", "9b", 0.0163, 0.7291, 0.564], ["Ta", "3a", 0, 0, 0.3475], ["O", "9b", 0.0487, 0.6766, 0.0949], ["O", "9b", 0.0555, 0.3539, 0.932]], "relaxed_in": "r²SCAN", "starting_structure": "a calculated one from the Materials Project"}, "ground_state": {"method": "r²SCAN", "program": "dft", "energy_above_hull_meV_per_atom": 35, "magnetic_order": "none"}, "notes_on_the_results": {"notes": ["The bands are r²SCAN's, corrected by a fit to HSE06's own levels at 49 k-points. Near the edges the fit misses a point that is left out of it by about 2 meV, on average.", "The bands have a gap of 6.08 eV, against a gap of 4.96 eV in r²SCAN with spin–orbit coupling.", "Within 0.3 eV of their bottom, the conduction bands have minima at the zone-boundary point k = (0, 0.5, 1) (3 valleys), at the zone-boundary point k = (0.5, 0, 0.5) (3 valleys, with one spin, 0.01 eV higher), at a point near k = (0.7, −0.38, 0.01) (2 valleys, with one spin, 0.22 eV higher) and at a point near k = (0.58, −0.33, 0.88) (6 valleys, with one spin, 0.27 eV higher). Here k is in the reciprocal axes of the conventional cell. Valleys with a barrier of under 15 meV between them count as one. Where the coupling parts the spins, a valley that is named for a point may lie beside it.", "The highest power factor is sought among the dopings of 10¹⁷ to 10²¹ per cm³ that give the coefficient the carriers' own sign, and leave the Fermi level within 0.5 eV of the gap. At 300, 600 and 900 K it is still rising at one of those limits."], "on_the_method": {"known_error": "In our only tests with gaps over 1 eV in r²SCAN, on three oxides and TiCoSb, whose gaps reach 2.2 eV, it fell short of all 14 measured coefficients, typically by a third."}}, "run_times": {"this_property": ["r²SCAN+SOC single point with band energies, 6 runs (14 atoms, 4×4×4 k-mesh): from 7 s (bands at 10 k-points) to 19 s (bands at 103 k-points) on 16 vCPUs (AMD EPYC), summing to 75 s.", "Gaussian-process model of a hybrid's correction to the bands, 3 runs: 3 to 4 s each on 4 vCPUs (AMD EPYC), summing to 10 s.", "HSE06+SOC single point with band energies, 2 runs (14 atoms, 50 k-points, light settings): 70 s (bands at 17 k-points) and 2.0 min (bands at 22 k-points) on 16 vCPUs (AMD EPYC).", "BoltzTraP2, band interpolation and Boltzmann transport (14 atoms, 22 bands, 252 irreducible k-points): 18 s on 4 vCPUs (AMD EPYC).", "BoltzTraP2, band interpolation and search for valleys (14 atoms, 22 bands, 252 irreducible k-points): 7 s on 4 vCPUs (AMD EPYC).", "Together these used 72 vCPU-minutes."]}}